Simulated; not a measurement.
{"material": "amorphous Si₇₄Al₁₈Zr₈ oxynitride with 74% N", "family": "silicate glasses and oxynitrides", "design": {"base": "Si", "second": "Zr", "second_percent": 8, "third": "Al", "third_percent": 18, "fourth": null, "fourth_percent": 0, "nitrogen": 74}, "nominal_atomic_percent": {"Al": 7.52, "N": 43.09, "O": 15.14, "Si": 30.91, "Zr": 3.34}, "method": "The learned potential PET-MAD-S 1.6 cooled 6 melts of about 101 atoms (starting temperature 3800 to 4200 K) at 83 to 92 K/ps, with its pressure corrected to DFT's, to 45% of their starting temperature, and then to 300 K in a few ps. r²SCAN+rVV10 then relaxed each glass's atoms and volume at 0 K. Springs kept the hot anions from pairing. So fast a quench leaves more disorder than a real glass has, and the composition may really crystallise or unmix. VASP then calculated the cells in r²SCAN+rVV10 at one k-point, without spin. A cell counts as relaxed if no force is over 0.15 eV/Å. A learned potential proposes how the ions follow a strain or a field, and directions in which it slides are pinned. That can leave one cell's modulus a fifth too high. The moduli are Voigt's averages, an upper bound. Neighbours are counted within 1.32 times the cation's usual distance to its three nearest anions, and their means are over the cations. The mean bond length averages each kind of bond's median. The formation energy is from the elements' crystals and molecules, whose runs had their own cutoff and k-meshes, with no correction. The electrons' responses are plain r²SCAN's. The spectrum is of independent electrons on a finer mesh, with the empty bands raised by HSE06's shift. Tauc's line is fitted where α is 30,000 to 200,000 per cm, and no gap is given where it ends well below the cells' lowest transitions. The index is at 633 nm, from ε∞ in a finite field, with that spectrum's dispersion.", "check_against_measurements": {"summary": "Against measurements on dense films and bulk glasses of oxides and oxynitrides, this method's mean error, and its root-mean-square error in a change, were: density 1% low and 5% (45 cases); Young's modulus 18% low and 21% (29 cases); index 1% high and 3% (34 cases); dielectric constant κ 3% low and 37% (76 cases); Tauc gap 13% low and 23% (31 cases, and 1 with no value). Over amorphous materials of all sorts, they were 1% high and 2% for 50 bond lengths, and 1% high and 13% for 53 coordination numbers. No formation energy or thermal conductivity was compared.", "properties": {"density": {"bar": "met", "least_change_taken_as_resolved": "12%"}, "Young's modulus": {"bar": "missed, with an error in a change of 21% (23% among films), against a bar of 11% and 64% for predicting no change", "least_change_taken_as_resolved": "26%"}, "refractive index": {"bar": "missed, with an error in a change of 4.1% among films, against a bar of 3.5% and 19% for predicting no change", "least_change_taken_as_resolved": "7%"}, "dielectric constant κ": {"bar": "missed, with an error in a change of 37% (45% among films), against a bar of 15% and 90% for predicting no change", "least_change_taken_as_resolved": "45%"}, "Tauc gap": {"bar": "missed, with an error in a change of 23%, against a bar of 9% and 39% for predicting no change", "least_change_taken_as_resolved": "26%"}, "mean bond length": {"bar": "missed, with an error in a change of 2.7% among films, against a bar of 2% and 22% for predicting no change", "least_change_taken_as_resolved": "4%"}, "mean coordination number": {"bar": "missed, with an error in a change of 13% (15% among films), against a bar of 10% and 69% for predicting no change", "least_change_taken_as_resolved": "17%"}}}, "density_g_per_cm3": {"mean": 3.217, "standard_error": 0.039, "cells": 6}, "youngs_modulus_gpa": {"mean": 198.72, "standard_error": 5.062, "cells": 6}, "refractive_index": {"mean": 1.988, "standard_error": 0.012, "cells": 4}, "static_dielectric_constant": {"mean": 9.095, "standard_error": 0.298, "cells": 4}, "tauc_gap_ev": {"mean": 3.776, "standard_error": 0.105, "cells": 4}, "mean_coordination": {"mean": 4.157, "standard_error": 0.026, "cells": 6}, "mean_bond_length_angstrom": {"mean": 1.793, "standard_error": 0.005, "cells": 6}, "formation_energy_ev_per_atom": {"mean": -1.6, "standard_error": 0.004, "cells": 6}, "reuss_lower_bound_on_youngs_modulus_gpa": 191.701, "neighbours": {"Al": {"N": {"number": 3.239, "median_distance_angstrom": 1.884}, "O": {"number": 0.913, "median_distance_angstrom": 1.846}}, "N": {"Al": {"number": 0.569, "median_distance_angstrom": 1.884}, "Si": {"number": 2.305, "median_distance_angstrom": 1.733}, "Zr": {"number": 0.324, "median_distance_angstrom": 2.153}}, "O": {"Al": {"number": 0.457, "median_distance_angstrom": 1.846}, "Si": {"number": 1.63, "median_distance_angstrom": 1.648}, "Zr": {"number": 0.283, "median_distance_angstrom": 2.242}}, "Si": {"N": {"number": 3.213, "median_distance_angstrom": 1.733}, "O": {"number": 0.798, "median_distance_angstrom": 1.648}}, "Zr": {"N": {"number": 4.25, "median_distance_angstrom": 2.153}, "O": {"number": 1.3, "median_distance_angstrom": 2.242}}}, "spectrum": {"note": "Near and below the gap it includes the defect states that so fast a quench leaves.", "photon_energy_ev": [2.8, 3.3, 3.8, 4.3, 4.8, 5.3, 5.8, 6.3, 6.8], "epsilon_2": [0.0, 0.0, 0.01, 0.136, 0.412, 0.844, 1.118, 1.445, 1.831]}, "notes_on_the_results": {"remarks": ["HSE06's highest filled and lowest empty levels at Γ, which may be a defect's, lie 3.97, 4.11, 3.82, 3.94 eV apart in the cells. It puts the six levels on each side of the gap 0.97 eV further apart, on average, than r²SCAN does.", "Tauc's line is fitted to the cells' mean r²SCAN spectrum of independent electrons, raised by that much, where α is 30,000 to 200,000 cm⁻¹. α first reaches 10,000 cm⁻¹ at 4.25 eV and 100,000 cm⁻¹ at 5.35 eV.", "The cells' own indices are 1.952, 2.005, 1.992, 2.003, and those cells' mean density is 3.183 g/cm³."]}, "run_times": ["melt and quench on the learned potential PET-MAD-S 1.6 (with VASP's single points, to correct its pressure), 6 runs (98 to 103 atoms): 4,735 to 6,221 s each on 4 vCPUs (AMD EPYC).", "r²SCAN+rVV10 relaxation in VASP, 6 runs (98 to 103 atoms): 179 to 377 s each on 16 vCPUs (AMD EPYC, Intel Xeon).", "r²SCAN response to a field in VASP, 4 runs (98 to 103 atoms): 881 to 1,538 s each on 16 vCPUs (AMD EPYC).", "r²SCAN+rVV10 force constants in VASP, 4 runs (98 to 103 atoms): 222 to 650 s each on 16 vCPUs (AMD EPYC, Intel Xeon).", "r²SCAN+rVV10 elastic constants in VASP, 6 runs (98 to 103 atoms): 608 to 853 s each on 16 vCPUs (AMD EPYC, Intel Xeon).", "HSE06 levels in VASP, 4 runs (98 to 103 atoms): 86 to 134 s each on 16 vCPUs (AMD EPYC, Intel Xeon).", "r²SCAN optical spectrum in VASP, 4 runs (98 to 103 atoms): 488 to 581 s each on 16 vCPUs (AMD EPYC, Intel Xeon)."]}